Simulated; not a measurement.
{"step": "CH2NCCH* + O* → CHCNCH* + OH*", "face": "Ru(10-11)", "about": "Part of a network of reactions for the thermal atomic layer deposition of Ru on itself. The slab was cut from the crystal at rev-vdW-DF2's lattice (a = 2.711, c = 4.276 Å), and is 6.5 Å thick, with its lowest 50% of atoms held. In rev-vdW-DF2 its surface energy is 10% above that of the lowest face that was tried, (0001). In rev-vdW-DF2's tests of this slab with Cl, CO and an adatom, a finer k-mesh than the energies' moved an energy of adsorption by up to 0.02 eV (1.0%), a wider cell (where the site was the same) by 0.008 eV (0.4%), and more held layers by 0.09 eV (4.8%), where the percentages are of those energies' mean size.", "method": "Plane-wave PAW DFT in our DFT code. rev-vdW-DF2 made the structures and vibrations, from starts that learned potentials proposed, and r²SCAN+rVV10, optB88-vdW and RPBE are single points on those structures. optB88-vdW is close kin to rev-vdW-DF2, so their agreement shows little, and RPBE has no dispersion, so it binds large fragments too weakly. A star marks what is adsorbed. Each fragment is alone in its cell on a clean face, where a film that grows is crowded and rough. Energies are electronic, with no zero-point energy unless they say so. The slab is Ru56, with its lowest 28 atoms held, in a cell of 0.93 nm² by 22.5 Å, with a dipole correction. Its k-mesh is 2×2 shifted for structures and 3×3 for energies, which are extrapolated from a Gaussian smearing of 0.2 eV. Each energy had a search for lower electronic states. rev-vdW-DF2's also tested for a magnet, and the other methods have spin only where it found one. Wavenumbers are with the slab held still, so by the reduced mass the stretch of a bond to one of its atoms is too low, by up to about half where that atom is much the lighter. Reactants and products are each at their lowest found, and apart, from runs that aren't among those timed here. Atoms count as bonded within 1.22 times the sum of their covalent radii plus 0.1 Å, and hollows of different stacking aren't told apart.", "search": "The learned potential PET-MAD began 18 scans and 40 guesses with the bonds half made, and refined the lowest, which it also tried at 24 other places. Another learned potential climbed from 32 copies of the lowest tops. DFT tried 4 of the lowest paths, and a lower one may exist. Moves between sites and conformers are taken to be faster than the step. One calculator jumped between all these structures, which is the likely cause of any warning on its trajectory's energy.", "known_errors": ["Against 15 barriers of small molecules on Ru, Rh, Ir and NiAl, derived from measurements (three are those of functionals that match molecular beams, one of them RPBE), the mean absolute error was 0.41 eV (46% of the mean size) in rev-vdW-DF2, 0.50 (55%) in r²SCAN+rVV10, 0.35 (39%) in optB88-vdW and 0.16 (18%) in RPBE. On average rev-vdW-DF2 put the 7 from the gas 0.56 eV (77%) too low, the 5 splittings on the surface 0.29 eV (31%) too low and the 3 recombinations 0.28 eV (22%) too high. In rev-vdW-DF2, 29 differences between them of over 0.2 eV (0.87 on average) were 58% off, and 86% had the right sign. So rev-vdW-DF2 missed our pass mark (0.2 eV and 25%, with differences under 50% off and 85% right in sign). RPBE met it. Trends between faces are barely tested. No measured case had a halogen, a precursor or a large ligand, or was on Mo or a silicide.", "A random 162 steps were searched again on PET-MAD alone, about three times as hard and from another seed. In rev-vdW-DF2 its top was over 0.1 eV lower (about 14% of a typical barrier) in 24, and that much higher in 11. Only 10 of the lower ones were converged saddles that lead to the products, and those were at most 0.5 eV lower.", "As a test of the program alone, VASP made r²SCAN+rVV10 single points on the same structures for 1099 steps of smaller fragments without spin. Its barriers differed from our DFT code's by a mean 0.004 eV (0.6% of their mean size), and by at most 0.03."], "outcome": "The top is a saddle that was converged on DFT's forces, with a negative curvature along its mode. DFT relaxations from its two sides gave the structures before and after it. Those could stop at 0.05 eV/Å, so either may be a shelf and no true minimum.", "top_above_the_reactants_eV": {"rev-vdW-DF2": 1.96, "r²SCAN+rVV10": 2.04, "optB88-vdW": 1.96, "RPBE": 1.99, "range": "0.08 eV, 4% of their mean size (0.08 eV without RPBE)"}, "reaction_energy_eV": {"rev-vdW-DF2": 0.71, "r²SCAN+rVV10": 0.61, "optB88-vdW": 0.73, "RPBE": 0.76, "range": "0.15 eV, 21% of their mean size (0.12 eV without RPBE)", "signs": "agree"}, "rates": {"about": "By transition-state theory, at kT/h over the highest in free energy of the top and the two sides, with no tunnelling, diffusion or count of equivalent paths. Where two fragments meet, a constant is per site, and is to be multiplied by both coverages. The adsorbate's atoms vibrate harmonically on a rigid slab, with imaginary modes and those under 50 cm⁻¹ raised to that, which understates the entropy of what is loosely bound.", "°C": [200, 300, 400], "forward": {"rev-vdW-DF2_zero_point_change_to_the_top_eV": -0.19, "rev-vdW-DF2_prefactor_over_the_top_at_300_°C_per_s": "2.1e+13", "log10_rate_constant_per_s": {"rev-vdW-DF2": [-5.6, -2.2, 0.2], "r²SCAN+rVV10": [-6.4, -2.9, -0.4], "optB88-vdW": [-5.6, -2.2, 0.2], "RPBE": [-5.9, -2.4, 0.0], "range": [0.8, 0.7, 0.6], "range_without_RPBE": [0.8, 0.7, 0.6]}}, "backward": {"rev-vdW-DF2_zero_point_change_to_the_top_eV": -0.12, "rev-vdW-DF2_prefactor_over_the_top_at_300_°C_per_s": "8.3e+12", "log10_rate_constant_per_s": {"rev-vdW-DF2": [0.8, 3.0, 4.5], "r²SCAN+rVV10": [-1.0, 1.4, 3.1], "optB88-vdW": [1.1, 3.1, 4.6], "RPBE": [1.2, 3.3, 4.7], "range": [2.2, 1.9, 1.6], "range_without_RPBE": [2.1, 1.7, 1.5]}}}, "in_rev-vdW-DF2": {"apart": {"CH2NCCH*": "C to 2 Ru (×2); N to 2 Ru; C to 1 Ru", "O*": "O to 3 Ru", "CHCNCH*": "C to 2 Ru (×2); N to 1 Ru; C to 3 Ru", "OH*": "O to 3 Ru"}, "along_the_path": {"before": {"eV_against_the_top_on_the_structures_mesh": -1.32, "parting_C5–H7_Å": 1.1, "forming_H7–O8_Å": 2.64, "bonded": "C to 2 Ru (×2); N to 1 Ru; C to 1 Ru; O to 3 Ru"}, "top": {"eV_against_the_top_on_the_structures_mesh": 0.0, "parting_C5–H7_Å": 1.4, "forming_H7–O8_Å": 1.29, "bonded": "C to 2 Ru (×2); N to 1 Ru; C to 1 Ru; O to 2 Ru"}, "after": {"eV_against_the_top_on_the_structures_mesh": -0.92, "parting_C5–H7_Å": 2.84, "forming_H7–O8_Å": 0.98, "bonded": "C to 2 Ru (×2); N to 1 Ru; C to 3 Ru; O to 2 Ru"}}, "at_the_top": {"bonds_to_the_slab_Å": {"C1–Ru(s)": [2.05, 2.09], "C3–Ru(s)": [2.1, 2.16], "N4–Ru(s)": [2.34], "C5–Ru(s)": [2.04], "O8–Ru(s)": [2.0, 2.06]}, "own_bonds_Å": {"C1–H2": 1.1, "C1–C3": 1.42, "C3–N4": 1.36, "N4–C5": 1.38, "C5–H6": 1.1, "C5–H7": 1.4}, "bader_charge_e": -1.43, "bader_charges_e": {"C1": -0.32, "H2": 0.08, "C3": 0.17, "N4": -1.01, "C5": 0.1, "H6": 0.06, "H7": 0.36, "O8": -0.88}, "work_function_eV": {"clean": 5.2, "with_it": 5.1}, "d_band_centre_of_the_bonded_atoms_when_clean_eV": -1.38, "largest_move_of_a_slab_atom_Å": 0.13, "wavenumbers_cm-1": "1599i 104 182 204 278 332 370 388 427 471 533 565 591 675 688 895 980 1016 1129 1183 1287 1309 2977 2996", "structure_Å": "C1 0.00 0.00 1.44; H2 -0.46 -0.03 2.44; C3 1.40 -0.14 1.25; N4 2.32 -0.77 2.03; C5 3.64 -0.39 1.92; H6 4.28 -0.80 2.72; H7 3.58 1.00 1.83; O8 3.11 2.15 1.46; Ru(s) -0.56 1.40 0.05; Ru(s) -0.55 -1.47 0.06; Ru(s) 2.17 -1.45 -0.21; Ru(s) 2.15 1.31 -0.17; Ru(s) 4.46 -0.12 0.07; Ru(s) 4.39 2.65 0.02"}}, "run_times": ["a search for a fragment's poses with the learned potential PET-MAD (63 atoms): 257 s on 16 vCPUs (AMD EPYC).", "a search for a step's saddles with the learned potential PET-MAD (64 atoms): 1,445 s on 16 vCPUs (Intel Xeon).", "rev-vdW-DF2 search for a saddle and its ends in our DFT code, with the learned potential PET-MAD choosing the steps, 2 runs (64 atoms): 748 to 833 s each on 16 vCPUs (Intel Xeon).", "rev-vdW-DF2 relaxation of a slab in our DFT code (56 atoms): 27 s on 16 vCPUs (AMD EPYC).", "rev-vdW-DF2 single point on a slab in our DFT code, with a search for lower electronic states, 3 runs (56 to 64 atoms): 19 to 286 s each on 16 vCPUs (AMD EPYC).", "r²SCAN+rVV10 single point on a slab in our DFT code, with a search for lower electronic states, 2 runs (56 to 64 atoms): 134 to 443 s each on 16 vCPUs (AMD EPYC, Intel Xeon).", "optB88-vdW single point on a slab in our DFT code, with a search for lower electronic states, 2 runs (56 to 64 atoms): 45 to 53 s each on 16 vCPUs (AMD EPYC).", "RPBE single point on a slab in our DFT code, with a search for lower electronic states, 2 runs (56 to 64 atoms): 37 to 65 s each on 16 vCPUs (AMD EPYC, Intel Xeon).", "searches for saddles and their ends with a learned potential, and not DFT (64 atoms): 18 s on one shared H100.", "rev-vdW-DF2 force constants of an adsorbate by finite differences in our DFT code, 2 runs (64 atoms): 234 to 345 s each on 16 vCPUs (AMD EPYC)."]}